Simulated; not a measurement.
{"formula": "Sb4Se3S3", "space_group": "P2_1/m", "property": "core-level shift in X-ray photoemission", "of": {"line": "Se 3d", "reference": "2H-NbSe₂, in space group 194"}, "method": {"name": "r²SCAN without spin–orbit coupling, with a core electron taken out of one atom in a supercell of 60 atoms, and the valence electrons relaxed (ΔSCF). Our own script subtracts the reference crystal's result", "program": "VASP 6.6.1, with our DFT code and pydefect 0.10.1 for a charged supercell's images", "known_error": "In our tests on 31 lines of mostly covalent crystals with a gap and no oxygen or halogen, it missed the measured shifts by 0.3 eV on average, usually too high, and by about 0.9 in diamond, AlN and ZnS, while in ionic oxides most shifts were about 1 eV too high."}, "notes": ["The hole leaves the supercell charged. The screening part includes a correction of +0.14 eV for its periodic images, with the electrons' permittivity of 8.6 to 14.6 that our DFT code gives in r²SCAN.", "Counted from the valence band's top, as the known error's measurements of such crystals are too, a shift tells as much of that top as of the atom's charge. Counted from the Fermi level, as most spectra are, the line would lie higher by up to that top's real distance from the conduction band. The top is r²SCAN's, whose error differs between kinds of state, so a small shift between two crystals with unlike tops may be the functional's.", "The sites of Se are numbered as the structure lists them, and a value without a site is the mean over its atoms.", "A positive shift is a higher binding energy than the reference's. The initial-state part is from the level's depth in the ground state, and the screening part is positive where the hole is screened less well than in the reference. Satellites, vibrations and surfaces are left out.", "The level's depth is from the crystal's own cell, and the screening part from two runs of the supercell with the same settings, with the hole and without. There the hole's atom is a species of its own, and the others may have softer PAW files.", "The reference was calculated at its measured structure.", "The remaining notes are on the crystal's structure and ground state.", "Without spin–orbit coupling, a narrow gap in r²SCAN+rVV10 of a compound of Sb, Te, Hg or Tl can be too wide as well as too narrow."], "structure": {"cell": {"a": 11.366, "b": 3.913, "c": 11.876, "beta": 91}, "sites": [["Sb", "2e", 0.0246, 0.25, 0.3555], ["Sb", "2e", 0.4655, 0.25, 0.858], ["Sb", "2e", 0.6762, 0.25, 0.5312], ["Sb", "2e", 0.8296, 0.25, 0.0269], ["Se", "2e", 0.443, 0.25, 0.3698], ["Se", "2e", 0.697, 0.25, 0.2094], ["Se", "2e", 0.817, 0.25, 0.7128], ["S", "2e", 0.0586, 0.25, 0.8836], ["S", "2e", 0.1237, 0.25, 0.5415], ["S", "2e", 0.3784, 0.25, 0.0462]], "relaxed_in": "r²SCAN+rVV10", "starting_structure": "an ordered model of a disordered alloy, made by putting other elements into a structure from the Materials Project or the Crystallography Open Database and relaxing it with the learned potential PET-OMat"}, "values": {"binding_energy_from_the_valence_band_top_eV": 53.22, "binding_energy_shift_eV": 0.12, "initial_state_part_eV": -0.03, "screening_part_eV": 0.14, "binding_energy_from_the_valence_band_top_by_site_eV": {"Se1": 53.2, "Se2": 53.23, "Se3": 53.23}, "binding_energy_shift_by_site_eV": {"Se1": 0.1, "Se2": 0.12, "Se3": 0.13}, "initial_state_part_by_site_eV": {"Se1": -0.08, "Se2": -0.01, "Se3": 0.0}, "screening_part_by_site_eV": {"Se1": 0.18, "Se2": 0.13, "Se3": 0.12}, "counted_from": "the valence band's top", "reference_counted_from": "the Fermi level"}, "ground_state": {"method": "r²SCAN+rVV10", "program": "our DFT code", "energy_above_hull_meV_per_atom": 1, "magnetic_order": "none"}, "run_times": {"this_property": ["Our DFT code, r²SCAN DFPT permittivity and Born charges with their ground state (20 atoms, 48 k-points, further k-points of its own for the field's response): 2.5 min on 16 vCPUs (AMD EPYC).", "pydefect, image-charge correction: 2 s on 4 vCPUs (Intel Xeon).", "Its runs, timed or not, include those on its reference."]}}